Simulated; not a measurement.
{"formula": "C8H12CdN6O4S2", "space_group": "P2_1/c", "property": "spin–orbit splittings at the band edges", "method": {"name": "r²SCAN with spin–orbit coupling", "program": "dft", "known_error": "In our tests on 11 semiconductors with no atom heavier than tellurium, r²SCAN's split-off energies were typically 5% under the measured ones (in Carrier and Wei, arXiv:cond-mat/0403409), while its gaps are usually too narrow, and its spin splittings have had only one test against measurement (Sakano et al., arXiv:1205.3005)."}, "notes": ["The bands, and so the gap, were made self-consistent with spin–orbit coupling, with no atom moved.", "The crystal has an inversion, which with time reversal keeps every level twofold, so no band's spins are split.", "Coordinates of k are in the reciprocal axes of the conventional cell.", "The remaining notes are on the crystal's structure and ground state.", "The gap in r²SCAN+rVV10 is typically 20 to 30% too narrow, by our tests."], "values": {"r²SCAN_gap_without_the_coupling_eV": 3.26, "r²SCAN_gap_with_the_coupling_eV": 3.26, "valence_top_at": "zone-boundary point k = (0.5, 0, 0)", "conduction_bottom_at": "zone-boundary point k = (0.5, 0, 0)", "valence_spin_splitting_meV": 0, "valence_spin_splitting_coefficient_α_eV_Å": 0, "conduction_spin_splitting_meV": 0, "conduction_spin_splitting_coefficient_α_eV_Å": 0}, "structure": {"cell": {"a": 8.294, "b": 6.966, "c": 13.965, "beta": 109.06}, "sites": [["Cd", "2a", 0, 0, 0], ["C", "4e", 0.3649, 0.21, 0.9895], ["C", "4e", 0.374, 0.6663, 0.9002], ["C", "4e", 0.3889, 0.7369, 0.5721], ["C", "4e", 0.465, 0.7424, 0.9951], ["O", "4e", 0.0621, 0.0945, 0.1709], ["O", "4e", 0.1708, 0.0531, 0.7433], ["N", "4e", 0.223, 0.1724, 0.9763], ["N", "4e", 0.3077, 0.6047, 0.8197], ["N", "4e", 0.4773, 0.6617, 0.6608], ["H", "4e", 0.0889, 0.2309, 0.1897], ["H", "4e", 0.0997, -0.0079, 0.7786], ["H", "4e", 0.155, 0.022, 0.2192], ["H", "4e", 0.1727, 0.537, 0.1898], ["H", "4e", 0.4195, 0.6491, 0.7143], ["H", "4e", 0.3971, 0.1219, 0.8199], ["S", "4e", 0.1823, 0.6844, 0.0488]], "relaxed_in": "r²SCAN+rVV10", "starting_structure": "a measured one from the Crystallography Open Database"}, "ground_state": {"method": "r²SCAN+rVV10", "program": "dft", "energy_above_hull_meV_per_atom": 216, "magnetic_order": "none"}, "notes_on_the_results": {"notes": ["Without the coupling, neither edge is a threefold level that lies clear of the other bands, so no split-off energy is given."]}, "run_times": {"this_property": ["r²SCAN single point, 2 runs (66 atoms): 8 s (12 k-points) and 18 s (60 k-points) on 16 vCPUs (AMD EPYC).", "r²SCAN single point with band energies, 2 runs (66 atoms, 12 k-points): 11 s (bands at 5 k-points) and 36 s (bands at 60 k-points) on 16 vCPUs (AMD EPYC).", "r²SCAN+SOC single point with band energies (66 atoms, 12 k-points, with a search for the band edges over many further k-points): 29 s on 16 vCPUs (AMD EPYC).", "Together these used 27 vCPU-minutes."]}}